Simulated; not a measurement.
{"formula": "TaTcSi", "space_group": "P-62m", "property": "optical response and colour of a metal", "method": {"name": "r²SCAN", "program": "dft", "known_error": "In our tests on 21 metals, its reflectance near 633 nm missed the measured one by 4 percentage points in the median, but by 19 to 28 in copper, TiN and AuAl₂, and in an earlier test by 38 in VN."}, "notes": ["The spectrum is that of independent particles, without local fields or spin–orbit coupling. The free electrons' damping isn't calculated, but taken as 0.1 eV. The transitions between bands are smeared by 0.1 eV, and their lifetimes, which would smooth peaks and dips, are left out.", "A reflectance is a flat surface's at normal incidence, and the colour is that of its mirror reflection in daylight. They and ε are means over polarisations. The film is free-standing and has that mean ε, and the sunlight is AM1.5G. The sphere is far smaller than the wavelength, and a value for a range is a mean over photon energy.", "The lowest plasmon is taken as the first energy at which ε₁ rises through zero with an ε₂ under 2, or under 5 if that zero is sharp. The strongest peak of energy loss can lie far higher. Over 8 eV ε₁ often grazes zero, so the plasmon can be many eV wide, and another zero could have counted. Its energy hasn't been tested against measurement."], "caution": "The crystal's structure or ground state is in some doubt; see the notes after the results.", "structure": {"cell": {"a": 6.839, "c": 3.248}, "sites": [["Ta", "3f", 0.4002, 0, 0], ["Tc", "3g", 0.7394, 0, 0.5], ["Si", "1a", 0, 0, 0], ["Si", "2d", "1/3", "2/3", 0.5]], "relaxed_in": "r²SCAN", "starting_structure": "a guess, made by putting other elements into another crystal's structure, and relaxing or resizing it with learned potentials"}, "values": {"unscreened_plasma_energy_of_free_electrons_eV": 2.8, "least_unscreened_plasma_energy_over_polarisations_eV": 2.31, "polarisation_of_plasmon_and_onset": "along c", "lowest_plasmon_eV": 22.7, "interband_onset_eV": null, "reflectance_percent": {"450 nm": 52, "550 nm": 54, "633 nm": 51, "650 nm": 50}, "permittivity_at_633_nm": {"ε1": 19, "ε2": 23}, "interband_ε2": {"0.5 eV": 49, "0.75 eV": 42, "1 eV": 33, "1.25 eV": 19, "1.5 eV": 15, "2 eV": 24, "3 eV": 29, "5 eV": 11}, "colour_CIELAB": {"L*": 78, "a*": -2, "b*": 1, "C*": 3}, "sunlight_absorbed_by_an_opaque_piece_percent": 46, "daylight_through_a_10_nm_film_percent": 16, "width_of_hyperbolic_range_eV": 0.0, "absorption_of_a_small_sphere_in_water_um2_per_um3": {"400 to 700 nm": 7.0, "700 to 1350 nm": 4.6}, "mean_interband_ε2_from_800_to_2500_nm": 30}, "ground_state": {"method": "r²SCAN", "program": "dft", "energy_above_hull_meV_per_atom": 0, "magnetic_order": "none"}, "notes_on_the_results": {"notes": ["The free electrons' plasma energy is 2.80 eV (2.3 across c and 3.6 along c). The plasmon is given for light polarised along c, where the crystal conducts best. That polarisation's ε₁ first rises through zero at 1.44 eV, but with an ε₂ of 10 that is too damped to count as a plasmon. The lowest zero that is sharp, or has little loss, is the plasmon at 22.70 eV.", "Up to 8 eV, the mean ε₂ of the transitions between bands has a local peak of 29 at 3.1 eV. For light polarised along c, the ε₂ of the transitions between bands is already over 1 at 0.3 eV, the lowest energy that is looked at, so no onset is given. A clear window, in which it stays under 1 just above the plasmon, is looked for only where the plasmon lies under 5 eV.", "At 633 nm, by axis, ε is 20 + 29i across c and 18 + 13i along c. Depending on the polarisation, it reflects 55% across c and 44% along c, a contrast of 11 points.", "Between 0.5 and 5 eV, a small sphere of it in water absorbs with its most prominent peak at 1.42 eV, where its cross-section for each volume is 6.8 μm² per μm³ and ε is −1.1 + 10i for the polarisation that absorbs most. By 5 eV that cross-section has risen further, to 48. The sphere's plasmon needs ε₁ near −3.5 and a small ε₂.", "From 0.31 eV to 1.43 eV, ε₁ is negative for one polarisation and positive for another, and that is the widest of several such stretches. But to count as hyperbolic it has to be larger in size than ε₂ in both, and no such range is 0.05 eV wide. Within that stretch it comes nearest at 0.56 eV, where ε is 23 + 37i across c and −41 + 71i along c.", "The remaining notes are on the crystal's structure and ground state.", "Learned potentials relaxed some other structures of this formula and put them higher, and DFT didn't calculate them, so one may still be lower."]}, "run_times": {"this_property": ["r²SCAN single point with independent-particle optics (9 atoms, 637 k-points, 121 bands, k·p interpolation between the k-points): 1.9 min on 4 vCPUs (Intel Xeon)."]}}